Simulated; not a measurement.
{"material": "amorphous SiO₂/largely crystalline HfO₂ with an oxide layer of 75% Ca and 25% Nb", "family": "dipole layers between amorphous silica and largely crystalline hafnia", "design": {"dopant": "Nb", "codopant": "Ca", "share": 75}, "added_cations_1e14_per_cm2": {"Ca": 5.44, "Nb": 1.81}, "method": "Learned potentials made this structure. NEP89 quenched the two films, and PET-MAD relaxed them, and then, with every mass set to 25 u, melted the middle of the stack at 5000 K, held it at 3200 K for 4.5 ps, cooled it to 1400 K in 9 ps and then to 100 K, and relaxed it. r²SCAN at 500 eV (PAW, Γ point, dipole correction) then relaxed it for up to 12 steps, towards 0.12 eV/Å. Atoms tagged 0 stayed where the potentials put them, and those tagged 2 moved as one body. The undoped stacks' and crystalline oxides' values were calculated beforehand in the DFT code, with the same PAW files. A threshold shift is the vacuum step of a blank, which is the same stack with a layer of HfO₂, less this stack's.", "check_against_measurements": "This method missed its check: for six elements, differences between mean shifts were 0.32 V off, where 0.25 was allowed and predicting no change gives 0.44. That supports a large change's direction, and not its size. The other quantities are unchecked. No measured shift was compared for Ca. No measured shift was compared for Nb.", "limits": "There is no silicon channel, gate metal or fixed charge, and the layer was put at the interface by hand. The potentials have no explicit long-range electrostatics. PET-MAD's energies favour large dipoles more than r²SCAN's do, so it probably exaggerates differences between layers. The slab's free faces can set its gap. The melt's height is fixed by an assumed volume for each oxide, which the added thickness mostly repeats.", "note": "This is one small glass. Its step scatters from glass to glass by 0.6 to 1.2 V, depending on the layer, so only the mean of many is a prediction. A state's shares are as the DFT code divides it among the atoms, and another division would give other shares.", "zero_of_the_shifts": "The blank only adds HfO₂ to HfO₂, which should shift nothing, yet its vacuum step lies 0.26 ± 0.05 V from that of the stack with no layer, for an unknown cause. So the zero of these shifts is unsure by about that much, and those from the blank were mostly more negative than the measured ones.", "threshold_shift_of_all_cells_V": {"mean": -0.777, "standard_error": 0.077, "cells": 128, "mean_from_the_stack_with_no_layer": -0.513}, "r2SCAN": {"vacuum_step_hafnia_less_silica_eV": 0.514, "slab_gap_eV": 3.439, "highest_filled_state_shares": {"O": 0.95, "Si": 0.0, "Hf": 0.03, "Ca": 0.01, "Nb": 0.01}, "lowest_empty_state_shares": {"O": 0.31, "Si": 0.01, "Hf": 0.04, "Ca": 0.01, "Nb": 0.63}, "threshold_shift_V": -2.098, "largest_force_left_eV_per_angstrom": 0.558, "dopants": {"Ca": {"effective_coordination_number": 4.58, "oxygen_bond_angstrom": 2.33, "share_of_its_oxygens_on_Si": 0.52, "share_of_its_oxygens_on_Hf": 0.52}, "Nb": {"effective_coordination_number": 4.92, "oxygen_bond_angstrom": 1.951, "share_of_its_oxygens_on_Si": 0.27, "share_of_its_oxygens_on_Hf": 0.64}}, "Si_O_Si_bridges": 43, "oxygens_on_one_Si": 10, "O_O_bonds": 0}, "structure_from_the_learned_potentials": {"cell_angstrom": [10.5, 10.5, 29.0], "elements": "O O Si O O O O Si O O O Si O O O Si O Si Si O O O O O O O Si O Si Si O O O Si O O Si O Si O Si O O O O Si O O Si O Si O O O O Si O O Si O O Si Si O O Si Si O Si Si O O O Hf O Hf O Hf Hf Hf Hf Hf O O O O O Hf O O O O O O O Hf O Hf O Hf O Hf O O Hf O Hf O Hf O O O Hf O O O O Hf O O O O O Hf O Hf Hf O O O Hf O Hf O O O O Hf O Hf O O O O O O Ca O O O O Ca Ca O Ca Ca Ca O O Nb O O Nb", "tags": "0111011001111001111101001101100101010000011001100000110001111011000011011112221212222212111212112221222111221211112221221212112112111111222221211111111111111111111", "positions_angstrom": [[8.967, 6.445, 8.404], [9.782, 0.008, 13.711], [2.131, 4.144, 12.143], [5.004, 6.93, 9.823], [9.405, 0.626, 8.29], [9.809, 7.048, 12.433], [9.422, 5.055, 10.615], [9.169, 3.607, 6.535], [5.308, 5.463, 5.576], [5.778, 3.22, 13.023], [7.752, 9.172, 12.912], [6.506, 8.28, 13.465], [1.904, 9.378, 12.29], [7.286, 8.563, 8.168], [1.901, 3.538, 7.817], [1.982, 2.664, 15.048], [8.714, 0.269, 11.04], [2.043, 4.32, 9.221], [9.69, 10.456, 9.776], [2.762, 9.481, 9.888], [4.008, 9.13, 7.657], [3.589, 4.796, 9.374], [6.119, 5.39, 8.009], [0.86, 5.498, 9.078], [3.027, 1.157, 11.294], [7.627, 1.367, 13.192], [3.455, 10.267, 8.652], [7.201, 7.002, 14.242], [2.032, 10.389, 11.073], [6.698, 5.622, 6.457], [3.082, 10.198, 5.495], [0.65, 0.338, 10.345], [2.336, 0.606, 7.828], [8.563, 0.083, 12.702], [7.866, 4.524, 6.11], [1.866, 3.326, 13.49], [9.377, 0.523, 6.663], [7.292, 7.122, 6.102], [1.704, 3.716, 6.214], [3.676, 7.601, 5.361], [1.979, 0.696, 6.234], [3.169, 3.406, 15.889], [5.685, 7.683, 12.197], [3.804, 6.419, 7.541], [4.608, 0.813, 9.175], [5.14, 4.061, 11.8], [5.484, 0.793, 11.861], [8.884, 2.026, 6.211], [8.414, 7.812, 9.078], [9.402, 3.874, 8.12], [4.685, 5.792, 8.732], [0.396, 0.261, 6.086], [1.817, 3.516, 10.628], [3.682, 4.664, 12.185], [2.661, 4.949, 5.652], [9.754, 5.168, 9.025], [0.123, 4.007, 5.853], [1.142, 5.45, 12.109], [6.011, 1.616, 13.202], [6.17, 5.222, 11.356], [7.581, 7.335, 10.394], [7.172, 8.71, 6.534], [9.894, 5.448, 12.183], [4.945, 2.971, 10.598], [8.358, 9.813, 6.165], [4.127, 9.036, 6.04], [3.829, 6.07, 5.958], [2.122, 2.226, 5.658], [6.163, 6.804, 10.948], [4.539, 1.419, 10.697], [5.762, 9.239, 5.868], [9.656, 8.792, 9.528], [8.928, 3.857, 17.987], [7.114, 2.884, 17.561], [2.043, 1.786, 17.87], [3.84, 9.407, 22.104], [0.338, 5.526, 23.584], [2.087, 1.571, 23.207], [3.731, 8.709, 18.051], [7.335, 4.163, 22.114], [5.756, 5.584, 19.503], [2.088, 6.823, 23.212], [9.078, 5.573, 21.632], [7.34, 7.971, 23.639], [9.076, 0.322, 21.621], [0.338, 7.969, 23.634], [5.087, 7.334, 18.738], [0.338, 4.16, 22.109], [7.273, 9.688, 19.998], [0.338, 9.672, 19.985], [0.295, 1.718, 19.808], [5.591, 8.293, 21.823], [5.53, 4.224, 17.928], [2.087, 5.572, 21.628], [7.262, 9.196, 16.219], [0.303, 8.112, 18.114], [7.335, 2.718, 23.636], [7.337, 9.409, 22.104], [9.084, 3.047, 21.82], [9.109, 5.557, 19.372], [9.087, 8.293, 21.82], [0.337, 9.408, 22.105], [7.332, 0.276, 23.578], [0.318, 4.331, 19.893], [7.205, 8.342, 18.296], [5.71, 9.77, 18.051], [9.083, 1.572, 23.206], [5.586, 3.046, 21.822], [1.986, 0.548, 19.531], [5.589, 5.575, 21.63], [3.83, 1.818, 19.708], [4.635, 5.958, 15.516], [0.268, 2.926, 18.121], [7.345, 1.633, 19.208], [3.839, 0.273, 23.577], [2.089, 3.043, 21.817], [0.338, 2.716, 23.629], [9.148, 0.38, 19.426], [5.585, 0.323, 21.618], [3.838, 7.968, 23.634], [7.337, 4.385, 19.992], [2.088, 8.293, 21.82], [9.66, 6.5, 17.697], [5.589, 6.822, 23.217], [3.8, 9.71, 19.87], [3.705, 3.035, 18.021], [5.586, 1.569, 23.207], [2.147, 1.094, 14.824], [3.834, 4.678, 19.882], [0.33, 0.276, 23.577], [5.569, 0.668, 19.526], [5.217, 1.669, 17.558], [1.923, 5.655, 19.541], [9.055, 9.188, 18.222], [2.394, 7.066, 18.051], [9.7, 1.25, 17.633], [7.334, 5.526, 23.594], [9.086, 6.823, 23.216], [3.834, 2.715, 23.636], [3.838, 4.16, 22.111], [2.085, 0.32, 21.624], [6.976, 6.624, 17.085], [3.838, 5.525, 23.586], [1.978, 4.372, 17.971], [0.448, 8.407, 16.085], [7.302, 1.408, 16.177], [0.608, 0.191, 16.148], [5.519, 9.153, 14.323], [9.344, 4.441, 13.241], [1.886, 9.661, 18.024], [7.519, 6.864, 19.627], [8.942, 2.863, 14.692], [2.508, 5.642, 16.167], [0.53, 2.948, 15.81], [1.042, 7.603, 11.168], [3.426, 10.023, 14.085], [9.429, 8.164, 14.493], [5.227, 1.11, 14.49], [7.192, 4.074, 15.706], [5.949, 10.47, 16.08], [0.36, 6.883, 19.83], [4.064, 9.622, 16.287], [6.431, 5.79, 15.6]]}, "structure_after_r2SCAN": {"cell_angstrom": [10.5, 10.5, 29.0], "elements": "O O Si O O O O Si O O O Si O O O Si O Si Si O O O O O O O Si O Si Si O O O Si O O Si O Si O Si O O O O Si O O Si O Si O O O O Si O O Si O O Si Si O O Si Si O Si Si O O O Hf O Hf O Hf Hf Hf Hf Hf O O O O O Hf O O O O O O O Hf O Hf O Hf O Hf O O Hf O Hf O Hf O O O Hf O O O O Hf O O O O O Hf O Hf Hf O O O Hf O Hf O O O O Hf O Hf O O O O O O Ca O O O O Ca Ca O Ca Ca Ca O O Nb O O Nb", "tags": "0111011001111001111101001101100101010000011001100000110001111011000011011112221212222212111212112221222111221211112221221212112112111111222221211111111111111111111", "positions_angstrom": [[8.967, 6.445, 8.404], [9.745, 0.29, 13.674], [2.147, 4.158, 12.062], [5.015, 6.965, 9.773], [9.405, 0.626, 8.29], [9.671, 6.851, 12.597], [9.404, 5.04, 10.591], [9.169, 3.607, 6.535], [5.308, 5.463, 5.576], [5.754, 3.242, 12.939], [7.882, 9.067, 12.953], [6.507, 8.279, 13.417], [1.831, 9.443, 12.273], [7.286, 8.563, 8.168], [1.901, 3.538, 7.817], [1.997, 2.714, 14.915], [8.667, 0.208, 11.025], [2.041, 4.342, 9.202], [9.663, 10.452, 9.775], [2.747, 9.501, 9.882], [4.008, 9.13, 7.657], [3.581, 4.812, 9.349], [6.119, 5.39, 8.009], [0.86, 5.498, 9.078], [2.979, 1.19, 11.239], [7.504, 1.292, 13.141], [3.455, 10.267, 8.652], [6.932, 6.94, 14.272], [1.992, 10.418, 11.034], [6.698, 5.622, 6.457], [3.082, 10.198, 5.495], [0.618, 0.37, 10.307], [2.336, 0.606, 7.828], [8.521, 0.072, 12.696], [7.866, 4.524, 6.11], [1.966, 3.223, 13.314], [9.377, 0.523, 6.663], [7.292, 7.122, 6.102], [1.704, 3.716, 6.214], [3.676, 7.601, 5.361], [1.979, 0.696, 6.234], [3.264, 3.41, 15.645], [5.696, 7.744, 12.116], [3.804, 6.419, 7.541], [4.608, 0.813, 9.175], [5.122, 4.096, 11.737], [5.422, 0.817, 11.801], [8.884, 2.026, 6.211], [8.414, 7.812, 9.078], [9.402, 3.874, 8.12], [4.685, 5.792, 8.732], [0.396, 0.261, 6.086], [1.808, 3.52, 10.574], [3.675, 4.748, 12.084], [2.661, 4.949, 5.652], [9.754, 5.168, 9.025], [0.123, 4.007, 5.853], [1.112, 5.429, 12.109], [5.923, 1.638, 13.144], [6.168, 5.241, 11.284], [7.6, 7.339, 10.39], [7.172, 8.71, 6.534], [9.864, 5.3, 12.181], [4.902, 3.009, 10.535], [8.358, 9.813, 6.165], [4.127, 9.036, 6.04], [3.829, 6.07, 5.958], [2.122, 2.226, 5.658], [6.162, 6.823, 10.904], [4.493, 1.462, 10.661], [5.762, 9.239, 5.868], [9.657, 8.788, 9.518], [9.027, 4.272, 17.59], [7.188, 3.052, 17.362], [2.042, 2.023, 17.578], [3.871, 9.488, 21.67], [0.369, 5.607, 23.15], [2.118, 1.651, 22.773], [3.664, 8.77, 17.741], [7.366, 4.244, 21.68], [5.709, 5.801, 19.066], [2.119, 6.904, 22.778], [9.109, 5.654, 21.198], [7.371, 8.052, 23.204], [9.107, 0.403, 21.186], [0.369, 8.049, 23.2], [4.356, 7.244, 18.916], [0.368, 4.241, 21.675], [7.479, 9.759, 19.552], [0.354, 9.745, 19.557], [0.286, 1.842, 19.394], [5.622, 8.373, 21.389], [5.531, 4.452, 17.393], [2.118, 5.653, 21.194], [7.378, 9.142, 15.839], [0.352, 8.334, 17.792], [7.366, 2.799, 23.202], [7.368, 9.49, 21.67], [9.115, 3.127, 21.386], [9.041, 5.747, 19.027], [9.118, 8.374, 21.386], [0.367, 9.489, 21.671], [7.363, 0.357, 23.144], [0.391, 4.504, 19.503], [7.562, 8.468, 17.911], [5.77, 9.7, 17.74], [9.114, 1.653, 22.772], [5.617, 3.127, 21.388], [2.012, 0.697, 19.131], [5.62, 5.656, 21.196], [3.823, 1.858, 19.364], [4.37, 5.919, 15.111], [0.316, 3.19, 17.776], [7.384, 1.741, 18.948], [3.87, 0.354, 23.143], [2.12, 3.124, 21.383], [0.369, 2.797, 23.195], [9.163, 0.626, 19.03], [5.616, 0.404, 21.184], [3.869, 8.048, 23.2], [7.328, 4.442, 19.469], [2.119, 8.374, 21.386], [9.134, 7.109, 17.416], [5.62, 6.903, 22.782], [3.783, 9.852, 19.458], [3.73, 3.18, 17.734], [5.616, 1.65, 22.773], [1.951, 1.126, 14.801], [3.858, 4.592, 19.453], [0.36, 0.356, 23.143], [5.566, 0.739, 19.128], [5.321, 1.891, 17.399], [2.056, 5.847, 19.117], [9.249, 9.666, 17.604], [2.22, 7.243, 17.544], [9.528, 1.728, 17.177], [7.365, 5.607, 23.16], [9.117, 6.904, 22.782], [3.865, 2.796, 23.202], [3.869, 4.24, 21.677], [2.116, 0.401, 21.19], [6.316, 6.882, 17.066], [3.868, 5.606, 23.152], [2.003, 4.608, 17.577], [0.443, 8.292, 15.734], [7.244, 1.389, 15.976], [0.198, 0.156, 15.758], [5.549, 9.353, 14.061], [9.381, 4.154, 13.096], [1.874, 9.836, 17.581], [7.396, 7.014, 19.347], [8.968, 2.708, 14.632], [2.225, 5.721, 15.689], [0.614, 3.341, 15.568], [0.837, 7.654, 11.41], [3.342, 10.164, 13.992], [9.117, 7.718, 14.741], [5.084, 1.211, 14.421], [7.225, 4.162, 15.504], [6.006, 10.433, 15.808], [0.323, 6.95, 19.281], [4.111, 9.674, 16.017], [6.082, 5.705, 15.633]]}, "run_times": ["melt and quench of 2 cells with the learned potential PET-MAD, 64 runs (163 atoms): 3,437 to 7,328 s each on 4 vCPUs (AMD EPYC).", "r²SCAN relaxation, 128 runs (163 atoms): 124 to 927 s each on 16 vCPUs (AMD EPYC, Intel Xeon).", "HSE06 single point, 4 runs (163 atoms): 582 to 1,084 s each on 16 vCPUs (AMD EPYC, Intel Xeon)."]}